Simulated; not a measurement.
{"formula": "Au6GaBi", "space_group": "P4/mmm", "property": "plasma frequency and Fermi velocity", "method": {"name": "r²SCAN", "program": "The DFT code and BoltzTraP2 26.3.1", "known_error": "In our tests on 28 metals, its plasma frequencies missed the measured ones by 13% in the median and were mostly too high, most of all in the magnets Fe and FeSn, at 1.7 and 2.6 times the measured."}, "notes": ["BoltzTraP2 interpolated the bands from 780 irreducible k-points. The sums over the Fermi surface are at 300 K, without spin–orbit coupling. The plasma frequency is Drude's, unscreened. All electrons are taken to have one mean free path λ, which isn't calculated. Correlations that make electrons heavier are left out."], "structure": {"cell": {"a": 3.939, "c": 10.456}, "sites": [["Au", "2g", 0, 0, 0.3688], ["Au", "4i", 0, 0.5, 0.1699], ["Ga", "1c", 0.5, 0.5, 0], ["Bi", "1d", 0.5, 0.5, 0.5]], "relaxed_in": "r²SCAN", "starting_structure": "a calculated one from the Alexandria database"}, "values": {"plasma_frequency_eV": 5.14, "rms_fermi_velocity_1e5_m_per_s": 7.93, "resistivity_times_mean_free_path_1e-16_ohm_m2": 16.2, "lowest_plasma_frequency_eV": 5.05, "highest_plasma_frequency_eV": 5.18, "resistivity_times_mean_free_path_along_best_axis_1e-16_ohm_m2": 15.7, "resistivity_times_mean_free_path_along_worst_axis_1e-16_ohm_m2": 17.4}, "ground_state": {"method": "r²SCAN", "program": "dft", "energy_above_hull_meV_per_atom": 46, "magnetic_order": "none"}, "notes_on_the_results": {"notes": ["The plasma frequency is 5.18 eV in the ab plane and 5.05 along c, with a root mean square of 5.14. On their own k-mesh, these sums have 0.33 states per eV and atom at the Fermi level.", "The resistivity times λ is 15.7 × 10⁻¹⁶ Ω m² in the ab plane and 17.4 along c, with a harmonic mean of 16.2."]}, "run_times": {"this_property": ["r²SCAN single point with band energies, 2 runs (8 atoms, 294 k-points): 18 s (bands at 56 k-points) and 19 s (bands at 140 k-points) on 4 vCPUs (AMD EPYC).", "r²SCAN single point with band energies, 5 runs (8 atoms, 294 k-points): from 9 s (bands at 320 k-points) to 18 s (bands at 780 k-points) on 16 vCPUs (AMD EPYC), summing to 63 s.", "BoltzTraP2, band interpolation and Boltzmann transport, 4 runs (8 atoms, 5 bands): from 11 s (315 irreducible k-points) to 16 s (780 irreducible k-points) on 4 vCPUs (AMD EPYC), summing to 52 s.", "Together these used 23 vCPU-minutes."]}}